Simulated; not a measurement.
{"formula": "TiGeSe4", "space_group": "Cmc2_1", "property": "orbital make-up of the electronic states", "method": {"name": "r²SCAN+rVV10, with Löwdin's projections of the states", "program": "our DFT code", "known_error": "In our tests on 61 crystals, our DFT code and VASP agreed within 0.05 eV on a centre and 1 point on a share nine times in ten, but another choice of orbitals often changes a share by 10 to 60% of itself, and typically moves a centre by 0.1 eV, or by 0.3 for an early metal's d and 0.7 for a metal's p."}, "notes": ["Our DFT code projects the states on free atoms' orbitals, made orthogonal by Löwdin's method, and our own script averages over energy, so counts and shares are approximate.", "A shell's centre is the mean energy of the middle 80% of its filled states, over all its element's atoms, and its marks are the means around their 10% and 90% points. Its count includes its share of the bonds, so a formally empty shell has one too.", "Energies are from the valence-band top, and states are counted down to −17 eV. A shell may have gaps between its marks, so its centre is a mean and needn't be a level. Weight in a distant band can pull a mark far out, and the centre too.", "The shares of the highest filled and the lowest empty state are means over any states that are degenerate with them. Those within 0.3 eV can differ, since a flatter band nearby can outweigh that state.", "The rest of the states lies in shells that aren't named, such as most elements' outer s, or in no orbital, as between the atoms. Most metals' empty p shells aren't projected on, so their neighbours' counts and shares take in part of that weight.", "These states are calculated without spin–orbit coupling, which would split Se 4p."], "caution": "The crystal's structure or ground state is in some doubt; see the notes after the results.", "structure": {"cell": {"a": 3.61, "b": 14.987, "c": 10.16}, "sites": [["Ti", "4a", 0, 0.1541, 0], ["Ge", "4a", 0, 0.2756, 0.1943], ["Se", "4a", 0, 0.1175, 0.7303], ["Se", "4a", 0, 0.2277, 0.4255], ["Se", "4a", 0, 0.3993, 0.6758], ["Se", "4a", 0, 0.4727, 0.4744]], "relaxed_in": "r²SCAN+rVV10", "starting_structure": "a calculated one from the Alexandria database"}, "values": {"filled_shells": {"Ti 3d": {"electrons_per_atom": 2.8, "centre_eV": -2.51, "lower_mark_eV": -6.9, "upper_mark_eV": -1.0}, "Ge 4s": {"electrons_per_atom": 1.5, "centre_eV": -8.3, "lower_mark_eV": -14.0, "upper_mark_eV": -2.6}, "Ge 4p": {"electrons_per_atom": 2.3, "centre_eV": null, "lower_mark_eV": null, "upper_mark_eV": -1.5}, "Se 4p": {"electrons_per_atom": 4.3, "centre_eV": -3.4, "lower_mark_eV": -6.3, "upper_mark_eV": -1.4}}, "shares_within_0.3_eV_of_the_valence_band_top_percent": {"Se 4p": 48, "Ti 3d": 36, "Ge 4p": 10, "Ge 4s": 4, "the rest": 2}, "shares_within_0.3_eV_of_the_conduction_band_bottom_percent": {"Ti 3d": 76, "Se 4p": 16, "Ge 4p": 2, "the rest": 5}, "shares_of_the_highest_filled_state_percent": {"Se 4p": 46, "Ti 3d": 40, "Ge 4p": 9, "Ge 4s": 3, "the rest": 3}, "shares_of_the_lowest_empty_state_percent": {"Ti 3d": 76, "Se 4p": 15, "Ge 4p": 2, "Ge 4s": 1, "the rest": 6}}, "ground_state": {"method": "r²SCAN+rVV10", "program": "our DFT code", "energy_above_hull_meV_per_atom": 49, "magnetic_order": "none"}, "notes_on_the_results": {"notes": ["Part of Ge 4p lies far down, among the s bands, which pull its lower mark down to −13.6 eV, and can pull its centre too, which comes out at −4.95 eV, so neither is given as a value.", "The remaining notes are on the crystal's structure and ground state.", "In r²SCAN+rVV10, a gap as narrow as this crystal's is often half the real one, or less."]}, "run_times": {"this_property": ["Our DFT code, r²SCAN+rVV10 single point with density of states (12 atoms, 192 k-points, 1,536-point k-mesh for the density of states): 84 s on 16 vCPUs (AMD EPYC)."]}}